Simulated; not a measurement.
{"formula": "MgCd7O8", "space_group": "P3m1", "property": "point defect", "of": {"defect": "Li on Mg's site"}, "method": {"name": "r²SCAN supercell at one k-point, searched from several starting structures in PBEsol, relaxed in VASP, given its energies by single points in our DFT code, corrected for its size, and set against HSE06's band edges", "program": "VASP 6.6.1 for the supercells' structures, with our DFT code for their energies, our DFT code for the band edges and the permittivity, and pydefect 0.10.1 for the correction", "known_error": "Twenty-four acceptors' levels were 0.26 eV from measured ones on average, and mostly too deep, and localised holes were up to 0.8 eV too deep; formation energies were 0.5 eV off for Schottky and Frenkel pairs, nearly all in halides, and a like calculation of neutral oxygen vacancies was 0.8 eV off. All those tests but the oxygen vacancies' had VASP's energies for the supercells, and not our DFT code's. The cells weren't relaxed again in our DFT code, which would usually change the energies only slightly."}, "notes": ["The remaining notes are on the crystal's structure and ground state.", "The gap of an oxide of Zn, Cd, In or tetravalent Sn in r²SCAN is often half the real one."], "caution": "Some of these results are doubtful; see the notes after them.", "values": {"host_band_gap_eV": 1.46, "stable_charges": null, "transition_levels": [{"charges": "+1/0", "above_valence_band_eV": null, "below_conduction_band_eV": null}, {"charges": "0/-1", "above_valence_band_eV": null, "below_conduction_band_eV": null}], "formation_energy_with_fermi_level_at_valence_band_top_eV": {"+1": null, "0": 1.73, "-1": 2.11}, "formation_energy_with_fermi_level_in_mid_gap_eV": null, "growth_for_these_energies": {"favours_the_defect": "most", "chemical_potentials_from_elements_at_0_K_eV": {"Li": -2.43, "Mg": -4.85}, "in_equilibrium_with": ["the phases into which the crystal would decompose, in its place", "O₂ gas at 1000 K and 1 bar", "solid CdO from the Materials Project", "solid MgO from the Materials Project", "solid Li₂CdO₂ from OQMD"]}, "unpaired_electrons": {"+1": null, "0": 1, "-1": 0}}, "structure": {"cell": {"a": 7.184, "c": 5.597}, "sites": [["Mg", "1a", 0, 0, 0], ["Cd", "1b", "1/3", "2/3", 0.4919], ["Cd", "3d", 0.5026, 0.4974, 0.9916], ["Cd", "3d", 0.8376, 0.1624, 0.498], ["O", "1a", 0, 0, 0.3512], ["O", "1b", "1/3", "2/3", 0.8873], ["O", "3d", 0.5019, 0.4981, 0.3877], ["O", "3d", 0.8464, 0.1536, 0.8947]], "relaxed_in": "r²SCAN", "starting_structure": "a calculated one, made by putting other elements into a structure from the Materials Project or the Crystallography Open Database and relaxing it with the learned potential PET-OMat"}, "ground_state": {"method": "r²SCAN", "program": "our DFT code", "energy_above_hull_meV_per_atom": 89, "magnetic_order": "none"}, "notes_on_the_results": {"notes": ["Charges from +1 to −1 were calculated, in a supercell of 96 atoms whose images lie 11.2 Å apart. There, at one mean-value k-point, away from Γ, VASP relaxed ten defect structures with PBEsol, and then, with r²SCAN, the best at each charge that the defect held. A relaxation stops, often at its first step in the second functional, once it is predicted to gain under 4 meV more in the first or 8 meV in the second, and that gain is counted. One that runs out of steps may have up to 50 meV left. The size correction (after Kumagai and Oba) uses a static permittivity of 9.7 to 11.0 by axis, from our DFT code's perturbation theory with r²SCAN. That functional gives this crystal a direct gap of only 0.51 eV, so the permittivity is a rough one, from a coarse k-mesh that avoids the points of high symmetry.", "Aligned by the mean electrostatic potential, HSE06's valence-band top lies 0.67 eV below r²SCAN's, and its conduction-band bottom 0.30 eV above r²SCAN's, whose gap is 0.49 eV with the supercell's settings. Unless it is said below, a deep level stays put while those edges move, so its depth changes by that edge's shift.", "The formation energies and levels are from single points in our DFT code with r²SCAN, at the same k-point, on the structures that VASP relaxed: the perfect cell's and the defect's at charges of +1, 0 and −1, and also as the trapped hole distorts it. The elements' energies are our DFT code's too, as the chemical potentials are. The structures, the spins, the orbitals that decide which states count and the relaxation that follows a capture are VASP's. So are r²SCAN's own gap and band edges above.", "At the level (0/−1) the hole is localised on a single O (one with 3 Cd and 1 Li neighbours), though it is at the point of spreading. Its energy is taken from the orbital that it empties, in the distorted cell with that orbital filled, since r²SCAN would spread it out, and moves with the valence-band top from r²SCAN to HSE06. In our tests holes that spread this far over their neighbours came out 0.2 to 0.3 eV too deep in a cell of the usual size.", "At a charge of −1, it has 4 O at 1.94 to 2.07 Å, where Mg had 4 O at 1.97 to 2.00 Å. At a charge of +1, it has 4 O at 1.91 to 2.00 Å, where Mg had 4 O at 1.97 to 2.00 Å, and lies 0.4 Å off the site, and one O atom has moved 1.1 Å off its site, and two O have formed a bond of 1.53 Å. At a charge of 0 the defect has the localised hole. 40% of its orbital is on one O. The O's bond to Li, of 2.01 Å, lengthens by 0.21 Å, and its 3 bonds to Cd, of 2.18 Å, lengthen by between 0.04 and 0.10 Å.", "These energies put the crystal 89 meV per atom above its competing phases of other formulas, so it is taken as level with them, which narrows the chemical potentials' range or fixes them.", "The following capture's numbers are only for information, and aren't settled, since the carrier is loosely trapped, and in GaN such a one's emission came out 0.8 eV too low. At a charge of 0 the defect can capture an electron from the conduction-band bottom, which frees 1.07 eV. The atoms then move, by 2.3 amu^½ Å in mass-weighted distance, and give 0.36 eV to phonons, so the emission peaks at 0.72 eV. Of that relaxation, 0.14 eV is the correction for the cell's size, mostly for the ions' polarisation beyond it. The motion and its forces are only those within the cell. By the forces that set off that motion, the phonons' mean energy is 41 meV, and so the Huang–Rhys factor is 8.6. That makes the band 0.29 eV wide at half its height in the cold, and 0.35 eV at 300 K. The two states' parabolas cross 0.36 eV up, which is the classical barrier to capture without light. Any error in HSE06's gap passes into these energies.", "O₂ is taken as no richer than at 1000 K and 1 bar, and all else is at 0 K. No growth is in equilibrium with so unstable a crystal. Its own atoms' chemical potentials are on average 0.09 eV higher than those that are used, and one element's may be many times that, which would shift the formation energies, but not the levels.", "The charge 0 is stable by only 0.07 eV, which is within this method's error, so it may not be stable at all. This Li has no valence electron left to give once the defect's charge is −1, so at +1 the further holes are on the host's atoms. Only the nearest neighbours are listed, so longer bonds may be left out.", "With two or more holes, this defect may have a lower structure than the search found, since two O atoms can then bond, and not every pair was tried. So the values that this is likeliest to change aren't given, and the others are for the structures that were found."]}, "run_times": {"this_property": ["Our DFT code, r²SCAN single point (16 atoms, 48 k-points): 10 s on 4 vCPUs (Intel Xeon).", "Our DFT code, HSE06 single point (16 atoms, 80 k-points): 66 s on 16 vCPUs (AMD EPYC).", "Our DFT code, r²SCAN single point with band energies (16 atoms, 96 k-points, bands at 4 k-points): 20 s on 4 vCPUs (AMD EPYC).", "Our DFT code, r²SCAN DFPT permittivity and Born charges with their ground state (16 atoms, 36 k-points): 3.5 min on 16 vCPUs (AMD EPYC).", "Our DFT code, r²SCAN DFPT Γ-point phonons with their ground state (16 atoms, 36 k-points): 27 min on 16 vCPUs (AMD EPYC).", "pydefect, finite-size charge corrections, 16 runs: 2 to 4 s each on 4 vCPUs (AMD EPYC), summing to 44 s.", "Our DFT code, r²SCAN single point, 5 runs (96 atoms, 1 k-point): from 42 s to 3.2 min (spin-polarised) on 4 vCPUs (Intel Xeon), summing to 9.3 min.", "Our DFT code, r²SCAN single point with band energies (16 atoms, 96 k-points, bands at 16 k-points): 27 s on 4 vCPUs (Intel Xeon).", "Its runs, timed or not, include those on the perfect crystal, and any on an element, but not those behind its hull of competing phases."]}}